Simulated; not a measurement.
{"formula": "Eu3Ir4Ge4", "space_group": "I-43m", "property": "Bader charges", "method": {"name": "r²SCAN, with Bader's analysis of the density", "program": "our DFT code", "known_error": "In our tests on over 100 crystals, our DFT code's and VASP's mean charges of an element differed by 0.01 e in the median, and by about 0.3 e at most, in perchlorates, where our DFT code's match a calculation with all the electrons."}, "notes": ["A Bader charge is not an oxidation state: in a salt it's usually smaller, and in an alloy it also counts how the atoms share the space.", "Our own script averages the atoms' charges, and gives any maximum of the density on a bond between two like atoms of a non-metal or metalloid to those atoms.", "Electrons between the atoms, as in an electride, count as an atom's unless the density has a maximum there.", "The values leave out spin–orbit coupling.", "The remaining notes are on the crystal's structure and ground state.", "r²SCAN puts Eu's filled 4f levels too high, which narrows the gap of a compound of divalent Eu or closes it, and its volume can be 5% too small.", "r²SCAN can choose the wrong magnetic order in a metal."], "caution": "The crystal's structure or ground state is in some doubt; see the notes after the results.", "values": {"mean_charges_e": {"Eu": 1.37, "Ir": -1.07, "Ge": 0.05}, "mean_basin_volumes_Å3": {"Eu": 20.0, "Ir": 22.7, "Ge": 18.3}}, "structure": {"cell": {"a": 7.649}, "sites": [["Eu", "6b", 0, 0.5, 0.5], ["Ir", "8c", 0.1324, 0.1324, 0.1324], ["Ge", "8c", 0.3117, 0.3117, 0.3117]], "relaxed_in": "r²SCAN", "starting_structure": "a calculated one from the Materials Project"}, "ground_state": {"method": "r²SCAN", "program": "our DFT code", "energy_above_hull_meV_per_atom": 7, "magnetic_order": "antiferromagnetic", "kind_of_order_is_decided_in_this_method": false}, "notes_on_the_results": {"notes": ["The remaining notes are on the crystal's structure and ground state.", "The magnetic order is undecided, since the lowest states are too close to rank with confidence.", "Spin–orbit coupling takes the ground state's density of states at the Fermi level from 0.76 to 1.02 per eV per atom. So large a change may come from a sharp peak, and is then unreliable."]}, "run_times": {"this_property": ["Our DFT code, r²SCAN single point with Bader charges (22 atoms, 256 k-points, spin-polarised): 4.0 min on 16 vCPUs (AMD EPYC)."]}}